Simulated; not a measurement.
{"formula": "Li3CeTh2Te6", "space_group": "C2/m", "property": "band gap", "method": {"name": "HSE06, without phonons or spin–orbit coupling", "program": "dft", "known_error": "In our tests HSE06 left no gap in two magnets that are measured to have one of about 1 eV or more."}, "notes": ["The calculation keeps the crystal's symmetry, so it could miss a gap that needs orbitals or charges to order, or atoms to pair.", "The remaining notes are on the crystal's structure and ground state.", "r²SCAN leaves the 4f electron of trivalent Ce at the Fermi level, which can make an insulator a metal. A partly filled 4f shell has several states in r²SCAN, and a calculation can end in one that is up to 0.1 eV per atom above the lowest.", "r²SCAN+rVV10 can give a metal moments that are too large, or that the real one lacks, and can choose the wrong order."], "caution": "The crystal's structure or ground state is in some doubt; see the notes after the results.", "structure": {"cell": {"a": 7.543, "b": 13.119, "c": 7.612, "beta": 109.41}, "sites": [["Li", "2a", 0, 0, 0], ["Li", "4g", 0, 0.3336, 0], ["Ce", "2d", 0, 0.5, 0.5], ["Th", "4h", 0, 0.166, 0.5], ["Te", "4i", 0.2524, 0, 0.77], ["Te", "8j", 0.2421, 0.1692, 0.2321]], "relaxed_in": "r²SCAN+rVV10", "starting_structure": "a calculated one from the Alexandria database"}, "values": {"band_gap_eV": 0.0}, "ground_state": {"method": "r²SCAN+rVV10", "program": "dft", "energy_above_hull_meV_per_atom": 63, "band_gap_eV": 0.0, "band_gap_with_spin_orbit_eV": 0.0, "magnetic_order": "antiferromagnetic", "kind_of_order_is_decided_in_this_method": false}, "notes_on_the_results": {"notes": ["The remaining notes are on the crystal's structure and ground state.", "The magnetic order is undecided, since the states that were compared may fill their orbitals differently."]}, "run_times": {"this_property": ["HSE06 single point with band energies, 2 runs (24 atoms, 20 k-points, bands at 14 k-points, spin-polarised): 36 to 71 min each on 32 vCPUs (Intel Xeon).", "PBEsol+U single point, 2 runs (24 atoms, 4 k-points, spin-polarised): 47 to 65 s each on 4 vCPUs (Intel Xeon).", "PBEsol+U search for the lowest filling of the orbitals (24 atoms, 4 k-points, spin-polarised, light settings): 7.4 min on 4 vCPUs (Intel Xeon).", "Together these used 58 vCPU-hours."]}}